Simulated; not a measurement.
{"formula": "SrCaInN", "space_group": "Cmcm", "property": "optical response and colour of a metal", "method": {"name": "r²SCAN", "program": "dft", "known_error": "In our tests on 21 metals, its reflectance near 633 nm missed the measured one by 4 percentage points in the median, but by 19 to 28 in copper, TiN and AuAl₂, and in an earlier test by 38 in VN."}, "notes": ["The spectrum is that of independent particles, without local fields or spin–orbit coupling. The free electrons' damping isn't calculated, but taken as 0.1 eV. The transitions between bands are smeared by 0.1 eV, and their lifetimes, which would smooth peaks and dips, are left out.", "A reflectance is a flat surface's at normal incidence, and the colour is that of its mirror reflection in daylight. They and ε are means over polarisations. The film is free-standing and has that mean ε, and the sunlight is AM1.5G. The sphere is far smaller than the wavelength, and a value for a range is a mean over photon energy. The dip is the lowest clear local minimum from 390 to 750 nm, and its place is only rough.", "The lowest plasmon is taken as the first energy at which ε₁ rises through zero with an ε₂ under 2, or under 5 if that zero is sharp. The strongest peak of energy loss can lie far higher."], "values": {"unscreened_plasma_energy_of_free_electrons_eV": 2.54, "least_unscreened_plasma_energy_over_polarisations_eV": 0.6, "polarisation_of_plasmon_and_onset": "along a", "lowest_plasmon_eV": 5.71, "interband_onset_eV": null, "reflectance_percent": {"450 nm": 41, "550 nm": 39, "633 nm": 36, "650 nm": 37}, "permittivity_at_633_nm": {"ε1": 10, "ε2": 8.7}, "dip_in_reflectance": {"wavelength_nm": 630, "reflectance_percent": 36}, "interband_ε2": {"0.5 eV": 62, "0.75 eV": 11, "1 eV": 6.2, "1.25 eV": 5.1, "1.5 eV": 4.8, "2 eV": 10, "3 eV": 9.5, "5 eV": 4.0}, "colour_CIELAB": {"L*": 68, "a*": -1, "b*": -2, "C*": 2}, "sunlight_absorbed_by_an_opaque_piece_percent": 56, "daylight_through_a_10_nm_film_percent": 38, "width_of_hyperbolic_range_eV": 1.01, "absorption_of_a_small_sphere_in_water_um2_per_um3": {"400 to 700 nm": 20, "700 to 1350 nm": 9.5}, "mean_interband_ε2_from_800_to_2500_nm": 12}, "structure": {"cell": {"a": 3.649, "b": 21.541, "c": 4.966}, "sites": [["Sr", "4c", 0, 0.1215, 0.25], ["Ca", "4c", 0, 0.2766, 0.25], ["In", "4c", 0, 0.4651, 0.25], ["N", "4c", 0, 0.7032, 0.25]], "relaxed_in": "r²SCAN", "starting_structure": "a calculated one, made by putting other elements into a structure from the Materials Project or the Crystallography Open Database and relaxing it with the learned potential PET-OMat"}, "ground_state": {"method": "r²SCAN", "program": "dft", "energy_above_hull_meV_per_atom": 7, "magnetic_order": "none"}, "notes_on_the_results": {"notes": ["The free electrons' plasma energy is 2.54 eV (3.3 along a, 0.6 along b and 2.8 along c). The plasmon is given for light polarised along a, where the crystal conducts best. That polarisation's ε₁ first rises through zero at 0.30 eV, but with an ε₂ of 57 that is too damped to count as a plasmon. The lowest zero that is sharp, or has little loss, is the plasmon at 5.71 eV. By axis, the lowest plasmons are: 5.71 eV (a zero at 0.30 eV is too damped) along a, 7.03 eV (a zero at 0.12 eV is too damped) along b and 0.99 eV along c.", "Up to 8 eV, the mean ε₂ of the transitions between bands has local peaks of 65 at 0.5 eV and 12 at 2.3 eV. For light polarised along a, the ε₂ of the transitions between bands is already over 1 at 0.3 eV, the lowest energy that is looked at, so no onset is given. A clear window, in which it stays under 1 just above the plasmon, is looked for only where the plasmon lies under 5 eV.", "At 633 nm, by axis, ε is −0.12 + 3.8i along a, 11 + 6.2i along b and 19 + 16i along c. Depending on the polarisation, it reflects 28% along a, 33% along b and 47% along c, a contrast of 19 points.", "Between 0.5 and 5 eV, a small sphere of it in water absorbs with its most prominent peak at 1.58 eV, where its cross-section for each volume is 17 μm² per μm³ and ε is −4.0 + 4.0i for the polarisation that absorbs most. By 5 eV that cross-section has risen further, to 116. The sphere's plasmon needs ε₁ near −3.5 and a small ε₂.", "From 0.56 eV to 1.57 eV the crystal is hyperbolic: ε₁ is negative for one polarisation and positive for another, and in both larger in size than ε₂. The loss matters least at 0.94 eV, where ε is −30 + 13i along a, 15 + 6.3i along b and −1.9 + 3.7i along c. Its lower end is set by the negative ε₁, and just beyond it ε is −27 + 29i along c. Its upper end is set by the negative ε₁, and just beyond it ε is −4.0 + 4.0i along a."]}, "run_times": {"this_property": ["r²SCAN single point with independent-particle optics (8 atoms, 384 k-points, 75 empty bands, k·p interpolation between the k-points): 22 min on 4 vCPUs (AMD EPYC)."]}}